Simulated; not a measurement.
{"material": "Cu(001) on PbF₂(111) (fluorite structure)", "family": "metal films on oxides and halides", "design": {"metal": "Cu(001)", "substrate": "PbF2(111)"}, "interface": "Cu(001) on PbF₂(111) (fluorite structure)", "metal_structure": "fcc", "model": "A clean film on a clean face, at 0 K. It is strained to a common cell with at least six of its atoms to a layer, and never to a smaller one or a multiple of that, even where the two lattices match, so it usually meets the face at many different sites. The work of adhesion is the work to part them, or twice the metal's surface energy if that is less. The contact angle follows from it by the Young–Dupré equation.", "method": "r²SCAN+rVV10 with PAW at 450 eV, in the DFT code. The learned potential PET-MAD searched for the face's reconstruction and the film's placing, and DFT relaxed the lowest that it found, with the ceramic's lower half held and the film's outer layers rigid. There is no dipole correction. Each material's crystal and surface energy, and an insulator's band edges, were calculated once beforehand, and aren't among this design's timed runs.", "check_against_measurements": {"summary": "The work of adhesion was compared with published wetting, mostly read at second hand (Harding 1970, Ogino 1973, Li 1992, Gladkikh 2015, and others). Nearly all is of liquid drops, whose works were divided by 0.78, the median ratio of the liquids' measured tensions to the calculated surface energies. On 46 pairs, changes were 0.73 J/m² off, against 0.84 for predicting none, but changes of substrate alone were no better than predicting none, and Fe, Co and Ni on silica came out about 1 J/m² too low. So the least change is supported only for a change of metal. A single contact angle, fitted to all pairs, does better, at 0.60. Pairs that reacted in the laboratory were left out, though some are allowed here, such as Ti on MgO. The angle was not scored, and the height and the barrier are unchecked. Three pairs that were found later, on Y₂O₃ and BaTiO₃, were missed by 0.4 to 0.6 J/m², and leave those figures nearly as they are. Only 16 of the listed crystals were compared, so the rest are unchecked, as are films of Sb, Bi and compounds.", "properties": {"work of adhesion": {"bar": "missed, with an error in a change of 0.73 J/m² where at most 0.45 was allowed, and 73% of signs right where 80% were needed", "least_change_taken_as_resolved": "0.8 J/m²"}}, "failed": {"a work of adhesion's change between two substrates": "an error in a change of 0.68 J/m², against a bar of 0.45 and 0.60 for predicting no change"}}, "warnings": ["There is no spin–orbit coupling, which weakens the bonds of metallic bismuth, and lowers the conduction edge of a compound of lead or bismuth."], "work_of_adhesion_J_per_m2": 0.7, "work_to_part_J_per_m2": 0.7, "work_to_part_before_sides_relax_J_per_m2": 0.75, "work_to_part_by_PET_MAD_J_per_m2": 0.46, "given_back_as_sides_relax_J_per_m2": {"film": 0.02, "ceramic": 0.03}, "contact_angle_degrees": 131, "metal_surface_energy_J_per_m2": 2.02, "ceramic_surface_energy_mean_of_both_faces_J_per_m2": 0.38, "first_layer_above_highest_ceramic_atom_angstrom": 2.09, "first_layer_to_nearest_ceramic_atom": {"Cu–F": {"least_angstrom": 2.18, "mean_angstrom": 2.63, "film_atoms": 12, "film_atoms_near_the_least": 5, "near_means_within_angstrom": 0.35}, "Cu–Pb": {"least_angstrom": 2.93, "mean_angstrom": 3.3, "film_atoms": 12, "film_atoms_near_the_least": 4, "near_means_within_angstrom": 0.35}}, "in_the_top_angstrom_of_a_cell_of_the_bare_face": "1 F and 1 Pb", "area_angstrom2": 75.1, "film_principal_strains": [0.013, -0.0252], "angle_as_laid_between_film_shortest_in_plane_bond_and_face_shortest_repeat_degrees": 13.9, "k_mesh": [4, 3, 1], "electron_barrier_with_HSE06_edges_eV": 2.12, "ceramic_HSE06_gap_on_its_mesh_eV": 5.75, "barrier_range_over_the_middle_atoms_eV": 0.21, "barrier_definition": "The bulk's HSE06 conduction edge, lined up on the electrostatic potential at the slab's middle atoms, less the slab's r²SCAN+rVV10 Fermi level. The range is the span of those atoms' line-ups. That span is between single sites of a thin, relaxed slab, and isn't the mean's error. In 173 test designs the innermost atoms alone moved the mean by at most about 0.25 eV.", "bulk_HSE06_and_r2SCAN_edges_seconds_on_16_CPUs": 18, "crystals": ["PbF₂ is indexed in Fm-3m, with a = 5.891 Å, as DFT relaxed it. It started from the Crystallography Open Database's entry 9014557, which PET-MAD relaxed first."], "structure_relaxed_by_PET_MAD": {"cell_angstrom": [[-6.248, 3.607, 0.0], [-8.331, -7.215, 0.0], [0.0, 0.0, 26.771]], "elements": ["F", "F", "F", "F", "F", "Pb", "Pb", "Pb", "Pb", "Pb", "F", "F", "F", "F", "F", "F", "F", "F", "F", "F", "Pb", "Pb", "Pb", "Pb", "Pb", "F", "F", "F", "F", "F", "F", "F", "F", "F", "F", "Pb", "Pb", "Pb", "Pb", "Pb", "F", "F", "F", "F", "F", "Cu", "Cu", "Cu", "Cu", "Cu", "Cu", "Cu", "Cu", "Cu", "Cu", "Cu", "Cu", "Cu", "Cu", "Cu", "Cu", "Cu", "Cu", "Cu", "Cu", "Cu", "Cu", "Cu", "Cu", "Cu", "Cu", "Cu", "Cu", "Cu", "Cu", "Cu", "Cu", "Cu", "Cu", "Cu", "Cu", "Cu", "Cu", "Cu", "Cu", "Cu", "Cu", "Cu", "Cu", "Cu", "Cu", "Cu", "Cu"], "positions_angstrom": [[-6.25, -1.204, 5.5], [-4.167, 2.404, 5.5], [-2.084, -1.204, 5.5], [-8.332, -4.811, 5.5], [-10.415, -1.204, 5.5], [-8.335, -2.408, 6.155], [-6.252, 1.2, 6.155], [-4.17, -2.408, 6.155], [-2.087, 1.2, 6.155], [-12.5, -2.408, 6.155], [-10.415, -3.608, 7.05], [-8.332, -0.001, 7.05], [-6.249, -3.608, 7.05], [-4.167, -0.001, 7.05], [-6.249, 3.606, 7.05], [-8.333, -2.406, 8.611], [-6.25, 1.201, 8.611], [-4.167, -2.406, 8.611], [-2.085, 1.201, 8.611], [-12.498, -2.406, 8.611], [-10.413, -3.607, 9.525], [-8.331, -0.0, 9.525], [-6.248, -3.607, 9.525], [-4.165, -0.0, 9.525], [0.0, 0.0, 9.525], [-6.237, -1.2, 10.436], [-4.164, 2.394, 10.436], [-2.071, -1.209, 10.391], [-8.32, -4.794, 10.442], [-10.421, -1.219, 10.442], [-10.442, -3.641, 12.174], [-8.285, -0.059, 12.12], [-6.236, -3.574, 12.175], [-4.158, -0.006, 12.153], [-6.168, 3.592, 12.12], [-6.236, -1.201, 13.014], [-4.17, 2.387, 13.012], [-2.07, -1.216, 12.882], [-8.321, -4.784, 12.978], [-10.432, -1.23, 12.978], [-8.334, -2.288, 13.749], [-6.314, 1.236, 13.694], [-3.963, -2.522, 13.844], [-1.874, 1.077, 13.855], [-12.606, -2.467, 13.764], [-12.366, 2.705, 15.969], [-9.988, 3.35, 15.946], [-7.545, 3.941, 15.807], [-16.556, -0.839, 15.92], [-14.126, -0.312, 15.931], [-11.727, 0.311, 15.923], [-9.282, 0.939, 15.805], [-13.042, 5.112, 15.777], [-10.619, 5.733, 15.969], [-13.383, -2.695, 15.811], [-17.213, 1.552, 15.929], [-14.78, 2.101, 15.809], [-13.966, 3.645, 17.611], [-11.532, 4.242, 17.693], [-9.061, 4.82, 17.685], [-18.113, 0.029, 17.686], [-15.67, 0.629, 17.671], [-13.257, 1.227, 17.686], [-10.797, 1.814, 17.686], [-8.362, 2.412, 17.606], [-5.983, 3.042, 17.611], [-14.975, -1.81, 17.648], [-12.555, -1.19, 17.673], [-10.094, -0.572, 17.648], [-12.376, 2.726, 19.491], [-9.946, 3.327, 19.491], [-7.516, 3.928, 19.491], [-16.541, -0.882, 19.491], [-14.111, -0.28, 19.491], [-11.681, 0.321, 19.491], [-9.252, 0.922, 19.491], [-13.07, 5.131, 19.491], [-10.64, 5.732, 19.491], [-13.417, -2.685, 19.491], [-17.235, 1.523, 19.491], [-14.806, 2.124, 19.491], [-13.938, 3.628, 21.271], [-11.508, 4.229, 21.271], [-9.078, 4.83, 21.271], [-18.103, 0.02, 21.271], [-15.673, 0.622, 21.271], [-13.244, 1.223, 21.271], [-10.814, 1.824, 21.271], [-8.384, 2.425, 21.271], [-5.954, 3.026, 21.271], [-14.979, -1.783, 21.271], [-12.549, -1.182, 21.271], [-10.12, -0.581, 21.271]]}, "structure_relaxed_by_DFT": {"cell_angstrom": [[-6.248, 3.607, 0.0], [-8.331, -7.215, 0.0], [0.0, 0.0, 26.771]], "elements": ["F", "F", "F", "F", "F", "Pb", "Pb", "Pb", "Pb", "Pb", "F", "F", "F", "F", "F", "F", "F", "F", "F", "F", "Pb", "Pb", "Pb", "Pb", "Pb", "F", "F", "F", "F", "F", "F", "F", "F", "F", "F", "Pb", "Pb", "Pb", "Pb", "Pb", "F", "F", "F", "F", "F", "Cu", "Cu", "Cu", "Cu", "Cu", "Cu", "Cu", "Cu", "Cu", "Cu", "Cu", "Cu", "Cu", "Cu", "Cu", "Cu", "Cu", "Cu", "Cu", "Cu", "Cu", "Cu", "Cu", "Cu", "Cu", "Cu", "Cu", "Cu", "Cu", "Cu", "Cu", "Cu", "Cu", "Cu", "Cu", "Cu", "Cu", "Cu", "Cu", "Cu", "Cu", "Cu", "Cu", "Cu", "Cu", "Cu", "Cu", "Cu"], "positions_angstrom": [[-6.25, -1.204, 5.5], [-4.167, 2.404, 5.5], [-2.084, -1.204, 5.5], [-8.332, -4.811, 5.5], [-10.415, -1.204, 5.5], [-8.335, -2.408, 6.155], [-6.252, 1.2, 6.155], [-4.17, -2.408, 6.155], [-2.087, 1.2, 6.155], [-12.5, -2.408, 6.155], [-10.415, -3.608, 7.05], [-8.332, -0.001, 7.05], [-6.249, -3.608, 7.05], [-4.167, -0.001, 7.05], [-6.249, 3.606, 7.05], [-8.333, -2.406, 8.611], [-6.25, 1.201, 8.611], [-4.167, -2.406, 8.611], [-2.085, 1.201, 8.611], [-12.498, -2.406, 8.611], [-10.413, -3.607, 9.525], [-8.331, 0.0, 9.525], [-6.248, -3.607, 9.525], [-4.165, 0.0, 9.525], [0.0, 0.0, 9.525], [-6.249, -1.201, 10.397], [-4.169, 2.401, 10.397], [-2.082, -1.205, 10.373], [-8.331, -4.803, 10.394], [-10.421, -1.209, 10.394], [-10.445, -3.646, 12.095], [-8.328, -0.026, 12.064], [-6.234, -3.564, 12.095], [-4.171, 0.001, 12.078], [-6.226, 3.616, 12.065], [-6.239, -1.198, 12.979], [-4.167, 2.392, 12.979], [-2.092, -1.199, 12.878], [-8.335, -4.786, 12.942], [-10.438, -1.214, 12.94], [-8.339, -2.288, 13.656], [-6.324, 1.243, 13.607], [-4.065, -2.496, 13.726], [-1.956, 1.16, 13.734], [-12.601, -2.46, 13.656], [-12.362, 2.706, 15.895], [-9.975, 3.345, 15.882], [-7.538, 3.94, 15.757], [-16.55, -0.848, 15.858], [-14.116, -0.312, 15.861], [-11.713, 0.313, 15.86], [-9.273, 0.937, 15.757], [-13.043, 5.114, 15.719], [-10.618, 5.73, 15.895], [-13.393, -2.698, 15.755], [-17.211, 1.544, 15.859], [-14.783, 2.11, 15.753], [-13.957, 3.638, 17.551], [-11.526, 4.239, 17.617], [-9.066, 4.824, 17.62], [-18.108, 0.028, 17.608], [-15.668, 0.626, 17.603], [-13.253, 1.223, 17.609], [-10.802, 1.817, 17.621], [-8.363, 2.414, 17.54], [-5.974, 3.038, 17.551], [-14.974, -1.804, 17.576], [-12.551, -1.189, 17.604], [-10.098, -0.575, 17.575], [-12.376, 2.726, 19.41], [-9.946, 3.327, 19.41], [-7.516, 3.928, 19.41], [-16.541, -0.882, 19.41], [-14.111, -0.28, 19.41], [-11.681, 0.321, 19.41], [-9.252, 0.922, 19.41], [-13.07, 5.131, 19.41], [-10.64, 5.732, 19.41], [-13.417, -2.685, 19.41], [-17.235, 1.523, 19.41], [-14.805, 2.124, 19.41], [-13.938, 3.628, 21.191], [-11.508, 4.229, 21.191], [-9.078, 4.83, 21.191], [-18.103, 0.02, 21.191], [-15.673, 0.622, 21.191], [-13.243, 1.223, 21.191], [-10.814, 1.824, 21.191], [-8.384, 2.425, 21.191], [-5.954, 3.026, 21.191], [-14.979, -1.783, 21.191], [-12.549, -1.182, 21.191], [-10.119, -0.581, 21.191]]}, "run_times": ["search of a film's placings with PET-MAD (93 atoms): 68 s on 16 vCPUs (Intel Xeon).", "r²SCAN+rVV10 relaxation of a slab, 5 runs (45 to 93 atoms): 27 to 261 s each on 16 vCPUs (AMD EPYC).", "r²SCAN+rVV10 levels of a slab (93 atoms): 151 s on 16 vCPUs (AMD EPYC)."]}